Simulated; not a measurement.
{"formula": "SrBi2Ta2O9", "space_group": "Aea2", "property": "surface energy and band edges", "of": {"face": "(1 0 0)", "termination": "half a plane of O, with SrBi2Ta2O3 at 1.40 Å beneath it as cut"}, "method": {"name": "r²SCAN on a slab, with HSE06 for the band edges that are marked so", "program": "dft", "known_error": "In our tests on ten faces, ionisation energies were on average 0.4 eV off in HSE06 and 0.8 in r²SCAN, and up to 1.1 and 1.7 too low (MgO), and seven faces' affinities 0.3 and 0.4 eV off on average, and up to 0.9 and 1.2; the surface energy is untested."}, "notes": ["The band edges are the crystal's own, and leave out the face's states in the gap.", "The cut leaves half of one plane on each side, and a face that ends in a whole plane can have very different values.", "The slab is bare and stoichiometric. A learned potential (PET-OMat) chose its cut and starting positions, from which r²SCAN relaxed it, with its middle held. A reconstruction may have been missed."], "caution": "Some of these results are doubtful; see the notes after them.", "structure": {"cell": {"a": 5.554, "b": 25.159, "c": 5.585}, "sites": [["Sr", "4a", 0, 0, 0], ["Bi", "8b", 0.0064, 0.2003, 0.1081], ["Ta", "8b", 0.0004, 0.0833, 0.5016], ["O", "4a", 0, 0, 0.4866], ["O", "8b", 0.0113, 0.158, 0.477], ["O", "8b", 0.2385, 0.424, 0.7305], ["O", "8b", 0.2406, 0.0744, 0.7507], ["O", "8b", 0.2455, 0.2501, 0.8035]], "relaxed_in": "r²SCAN", "starting_structure": "a calculated one from the Alexandria database", "slab": {"atoms": 84, "thickness_A": 16.7, "surface_cell": {"a": 5.59, "b": 12.89, "gamma": 77.5}}}, "values": {"surface_energy_J_per_m2": 1.19, "ionisation_energy_eV": 7.17, "electron_affinity_eV": 4.31, "ionisation_energy_hse06_eV": 7.8, "electron_affinity_hse06_eV": 4.07, "gap_at_face_eV": 2.62, "filled_surface_states_above_valence_top_eV": 0.23, "tensile_surface_stress_averaged_over_directions_N_per_m": 0.0, "outer_atoms_move_out_from_slab_middle_A": {"O": -0.19}}, "measured": ["Measured on SrBi2Ta2O9 (Cmc21): electron affinity 3.4 eV (film, XPS)."], "ground_state": {"method": "r²SCAN", "program": "dft", "energy_above_hull_meV_per_atom": 5, "magnetic_order": "none"}, "notes_on_the_results": {"notes": ["Relaxing moves O atoms by up to 1.1 Å, so the values are of a face that has rearranged, and may no longer end as it was cut.", "The surface stress isn't converged with thickness: a thinner slab gives 0.2 N/m.", "The cut breaks 8.5 Sr–O (2.66 to 2.78 Å), 5.7 Bi–O (2.17 to 2.50 Å) and 5.7 Ta–O (2.02 Å) bonds per nm², besides 2.8 Bi–O (2.97 Å) contacts, for the two new faces together.", "The values leave out spin–orbit coupling, which takes the crystal's gap from 2.86 to 2.84 eV, and can move both band edges.", "Another cut of this face gives 1.19 J/m².", "The remaining notes are on the crystal's structure and ground state.", "The crystal lies 5 meV per atom above another structure of this formula, a measured one (COD 1525918) in space group Cmc2_1.", "Without spin–orbit coupling, a wide gap in r²SCAN of an oxide of Bi is typically within about 10% of the measured edge of absorption."]}, "run_times": {"this_property": ["The learned potential PET-OMat, first guess at the structure, which DFT may not use (28 atoms): 11 s on 4 vCPUs (AMD EPYC).", "The learned potential PET-OMat, screening and relaxations of candidate slabs, 5 runs: from 3.0 min (at most 128 atoms, 1 face) to 15 min (at most 128 atoms, 13 faces) on 16 vCPUs (AMD EPYC), summing to 34 min.", "r²SCAN single point, 15 runs: from 14 s (28 atoms, 16 k-points, cell with vacuum) to 17 min (140 atoms, 35 k-points, cell with vacuum) on 16 vCPUs, summing to 48 min.", "r²SCAN single point, 9 runs: from 13 s (28 atoms, 9 k-points, cell with vacuum) to 90 s (28 atoms, 40 k-points) on 4 vCPUs, summing to 3.9 min.", "r²SCAN relaxation in a fixed cell, 8 runs (cell with vacuum): from 19 s (28 atoms, 9 k-points, 6 steps) to 95 s (84 atoms, 6 k-points, 8 steps) on 16 vCPUs, summing to 6.6 min.", "r²SCAN single point with band energies, 4 runs (cell with vacuum): from 1.8 min (56 atoms, 16 k-points, bands at 28 k-points) to 3.6 min (84 atoms, 8 k-points, bands at 22 k-points) on 16 vCPUs (Intel Xeon), summing to 11 min.", "r²SCAN single point with band energies, 2 runs (28 atoms, bands at 1 k-point): 11 s (20 k-points) and 13 s (32 k-points) on 4 vCPUs (AMD EPYC).", "HSE06 single point with band energies (28 atoms, 32 k-points, bands at 1 k-point): 59 s on 16 vCPUs (Intel Xeon).", "HSE06 single point, 4 runs (cell with vacuum): from 39 s (28 atoms, 9 k-points) to 2.2 min (56 atoms, 3 k-points) on 16 vCPUs, summing to 4.5 min.", "Together these used 28 vCPU-hours.", "These runs were for 6 cuts of its faces together."]}}